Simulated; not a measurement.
{"formula": "ZrSiAs2", "space_group": "Pm", "property": "band gap", "method": {"name": "HSE06, without phonons or spin–orbit coupling", "program": "dft", "known_error": "In our tests HSE06 closed several narrow gaps, of up to 0.3 eV, and an optical one of 0.75 eV. A zero can also be false where the real crystal has a lower symmetry."}, "caution": "The crystal's structure or ground state is in some doubt; see the notes after the results.", "values": {"band_gap_eV": 0.0}, "structure": {"cell": {"a": 3.861, "b": 3.753, "c": 5.508, "beta": 110.63}, "sites": [["Zr", "1a", 0, 0, 0], ["Si", "1b", 0.0732, 0.5, 0.3948], ["As", "1a", 0.6844, 0, 0.4189], ["As", "1b", 0.4201, 0.5, 0.84]], "relaxed_in": "r²SCAN", "starting_structure": "a calculated one from the Alexandria database"}, "ground_state": {"method": "r²SCAN", "program": "dft", "energy_above_hull_meV_per_atom": 14, "band_gap_eV": 0.0, "magnetic_order": "none"}, "notes_on_the_results": {"notes": ["The valence and conduction bands overlap, by at least 0.09 eV.", "The remaining notes are on the crystal's structure and ground state.", "The ground state's bands, in r²SCAN, touch or overlap only slightly, and that functional can close a real gap."]}, "run_times": {"this_property": ["HSE06 single point with band energies (4 atoms, 192 k-points, bands at 11 k-points): 16 s on 16 vCPUs (AMD EPYC)."]}}